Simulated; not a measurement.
{"formula": "YNi2Ge2", "space_group": "P4/nmm", "property": "relaxed structure and formation energy", "method": {"name": "r²SCAN", "program": "dft", "known_error": "On alloys and other crystals with few anions or none in our tests, it missed measured formation enthalpies by 0.05 eV per atom and volumes by 1.5% on average. Its competing phases and elements may have used any of our builds. Put on one zero, their energies agreed within 0.13 meV per atom in nine of ten, but about one magnetic run in fifty ended in another state."}, "notes": ["A learned potential took the relaxation's first steps, and DFT finished it. No distortion of lower symmetry was looked for, except any that an order of spins or orbitals brings, so the crystal may be unstable against one.", "The hull is built from a list of measured and predicted phases of these elements, in the same method. Most of those were relaxed by a learned potential and then loosely by DFT, which in a few left the potential's cell as it was.", "In our tests the cohesive energies of 22 transition metals missed by 0.4 eV per atom on average, and a compound carries its elements' errors in proportion.", "The states at the Fermi level are averaged over about 0.1 eV.", "A label such as Ni1 counts that element's sites, in the structure's order.", "The formation energy is relative to hcp Y (ferromagnetic in r²SCAN, unlike the real metal; the moments lower that metal by about 40 meV per Y atom), ferromagnetic fcc Ni and diamond Ge."], "structure": {"origin_choice": 2, "cell": {"a": 4.047, "c": 9.609}, "sites": [["Y", "2c", 0.25, 0.25, 0.2484], ["Ni", "2a", 0.75, 0.25, 0], ["Ni", "2c", 0.25, 0.25, 0.6261], ["Ge", "2b", 0.75, 0.25, 0.5], ["Ge", "2c", 0.25, 0.25, 0.8699]], "relaxed_in": "r²SCAN", "before_relaxation": {"source": "a calculated one from the Alexandria database", "space_group": "P4/nmm", "origin_choice": 2, "cell": {"a": 4.091, "c": 9.659}, "sites": [["Y", "2c", 0.25, 0.25, 0.2474], ["Ni", "2a", 0.75, 0.25, 0], ["Ni", "2c", 0.25, 0.25, 0.6275], ["Ge", "2b", 0.75, 0.25, 0.5], ["Ge", "2c", 0.25, 0.25, 0.871]]}}, "values": {"formation_energy_eV_per_atom": -0.711, "energy_above_hull_meV_per_atom": 6, "cohesive_energy_eV_per_atom": 4.95, "band_gap_eV": 0.0, "states_at_fermi_level_per_eV_per_atom": 0.53, "unenhanced_sommerfeld_coefficient_mJ_per_K2_per_mol_of_atoms": 1.25, "density_g_per_cm3": 7.42, "volume_Å3_per_atom": 15.74, "magnetic_order": "none", "dimensions_of_bonding": 3, "is_polar": false, "nearest_neighbours_Å": {"Ni–Ge": 2.34, "Y–Ge": 3.08}, "neighbours": {"Y": "8 Ge (4 at 3.08 and 4 at 3.15 Å) and 8 Ni (4 at 3.11 and 4 at 3.13 Å) [1 more Ge at 3.64 Å]", "Ni1": "4 Ge at 2.38 Å, 4 Ni at 2.86 Å and 4 Y at 3.13 Å", "Ni2": "5 Ge (1 at 2.34 and 4 at 2.36 Å) and 4 Y at 3.11 Å", "Ge1": "4 Ni at 2.36 Å, 4 Ge at 2.86 Å and 4 Y at 3.15 Å [distorted cuboctahedron]", "Ge2": "5 Ni (1 at 2.34 and 4 at 2.38 Å) and 4 Y at 3.08 Å [1 more Y at 3.64 Å]"}, "lowest_mixture_of_other_formulas": [{"formula": "Y3Ni4Ge6", "space_group": "P2_1/m", "share_of_atoms": 0.52, "formation_energy_eV_per_atom": -0.72, "structure_is_by_analogy": true}, {"formula": "YNi3Ge2", "space_group": "C2/m", "share_of_atoms": 0.48, "formation_energy_eV_per_atom": -0.621, "structure_is_from": "Alexandria"}], "energy_above_that_mixture_meV_per_atom": -38}, "notes_on_the_results": {"notes": ["The crystal lies 6 meV per atom above another structure of this formula, one from the Materials Project in space group I4/mmm. That structure has a formation energy of −0.717 eV per atom and 15.9 Å³ per atom, and is listed with 5 atoms in its primitive cell. On its own mesh of k-points, that structure's gap is zero in r²SCAN. The Materials Project or the COD lists a sample in that space group.", "The relaxed crystal is itself among the listed phases, one built by analogy with a form of YPt₂Ge₂.", "No lower state came from starting with parallel or opposed spins."]}, "run_times": {"relaxation_and_ground_state": ["The learned potential PET-OMat, first guess at the structure, which DFT may not use (10 atoms): 8 s on 4 vCPUs (AMD EPYC).", "r²SCAN single point, 10 runs: from 7 s (10 atoms, 200 k-points, light settings) to 29 s (20 atoms, 98 k-points, spin-polarised, light settings) on 4 vCPUs (AMD EPYC), summing to 2.4 min.", "r²SCAN single point, 2 runs (20 atoms, spin-polarised, light settings): 14 s (100 k-points) and 20 s (108 k-points) on 16 vCPUs (AMD EPYC).", "r²SCAN relaxation, 2 runs (10 atoms): 8 s (576 k-points, 4 steps) and 10 s (256 k-points, 5 steps) on 16 vCPUs (AMD EPYC).", "r²SCAN single point with band energies (10 atoms, 294 k-points, bands at 148 k-points): 9 s on 16 vCPUs (AMD EPYC).", "Together these used 26 vCPU-minutes."]}}